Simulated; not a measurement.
{"formula": "Cu2HgGeS4", "space_group": "Pmn2_1", "property": "spontaneous polarisation and its reversal", "method": {"name": "r²SCAN, with a search for a non-polar structure from which the Berry phase could be followed, at 0 K", "program": "The DFT code, with our own scripts for that search"}, "notes": ["The reference was relaxed with its symmetry held, and is given with its own axes, origin and order of sites.", "The values leave out spin–orbit coupling.", "The remaining notes are on the crystal's structure and ground state.", "The ground state's two gaps alone don't show whether spin–orbit coupling has inverted the bands.", "r²SCAN puts Cu's and Ag's filled d levels too high, so such a compound's gap is typically 0.6 to 1.1 eV too narrow, and can close."], "caution": "Some of these results are doubtful; see the notes after them.", "values": {"spontaneous_polarisation_μC_per_cm2": null, "switching_barrier_upper_bound_meV_per_atom": null, "polar_well_depth_upper_bound_meV_per_atom": null, "ideal_switching_field_upper_bound_MV_per_cm": null, "reference_energy_above_the_crystal_meV_per_atom": 202, "reference_structure": {"space_group": "Pmmn", "origin_choice": 2, "cell": {"a": 6.365, "b": 7.925, "c": 6.763}, "sites": [["Cu", "4e", 0.25, 0.5127, 0.1911], ["Hg", "2a", 0.25, 0.25, 0.6541], ["Ge", "2b", 0.25, 0.75, 0.6882], ["S", "2a", 0.25, 0.25, 0.297], ["S", "2b", 0.25, 0.75, 0.3595], ["S", "4e", 0.25, 0.5172, 0.8639]]}}, "structure": {"cell": {"a": 7.705, "b": 6.544, "c": 6.315}, "sites": [["Cu", "4b", 0.2494, 0.17, 0], ["Hg", "2a", 0, 0.3448, 0.4949], ["Ge", "2a", 0, 0.6776, 0.0033], ["S", "2a", 0, 0.3433, 0.0911], ["S", "2a", 0, 0.7089, 0.6479], ["S", "4b", 0.2297, 0.8447, 0.1381]], "relaxed_in": "r²SCAN", "starting_structure": "a calculated one from the Materials Project"}, "ground_state": {"method": "r²SCAN", "program": "dft", "energy_above_hull_meV_per_atom": 1, "magnetic_order": "none"}, "notes_on_the_results": {"notes": ["No polarisation or barrier is given. The reference is a non-polar structure halfway to the reversed crystal, but it has no gap, or one under 0.15 eV, in r²SCAN (whose gaps are usually too narrow). Routes that move the atoms far, as a large turn of a group does, or that shear the cell much, as sliding layers do, aren't tried.", "With no path to it, a reference this high says little of how firmly the crystal is polar, and no depth is given for the polar well."], "on_the_method": {"known_error": "In our tests on eight crystals a second program repeated the reference's energy within about 4 meV per atom, but those references all had sound paths to their crystals, and lay less than 200 meV per atom above them."}}, "run_times": {"this_property": ["r²SCAN relaxation, 3 runs (16 atoms): from 22 s (256 k-points, 2 steps) to 61 s (72 k-points, 11 steps) on 16 vCPUs, summing to 2.4 min."]}}